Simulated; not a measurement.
{"material": "amorphous Y₀.₉Ga₀.₁O₁.₅ on Si", "family": "amorphous insulators on silicon, germanium and other cubic channels", "design": {"channel": "Si", "host": "Y", "guest": "Ga", "share": 0.1, "nitrogen": 0}, "what": "one periodic stack of amorphous Y₀.₉Ga₀.₁O₁.₅ and Si(001), with two interfaces", "formula": "Ga4Y40O82Si88", "method": "A stack is periodic, with two abrupt interfaces on Si(001), and has no native oxide, interlayer, hydrogen or fixed charge. The insulator has just enough extra anions to take the electrons of the faces' cut bonds. The insulator was melted and quenched between the faces by the learned potential PET-MAD, with every mass set to 25 u, under restraints that keep the channel whole, its back bonds free of anions, the anions apart and the film unpolarised. Then r²SCAN relaxed it for up to about eight steps at one k-point, with the channel's inner planes held, and lined up the two sides by the potentials at their atoms. The insulator's edges are medians over 6 cells of the glass alone, which PET-MAD quenched and r²SCAN relaxed. They are from PBE0 with 1/ε∞ of exact exchange, in one snapshot of PET-MAD's zero-point and 300 K vibrations. The channel's edges are HSE06's at r²SCAN's lattice, with the valence edge raised as spin–orbit coupling raises r²SCAN's. The code is our DFT code, but for the channel's lattice and spin–orbit shift and the glass's ε∞, which are VASP's.", "check_against_measurements": {"summary": "This method failed its check, against internal photoemission from one group on 12 channels and photoemission from seven groups on silicon. Between channels, a change in the insulator's conduction edge over the channel's valence edge was 0.68 eV off (root mean square), where 0.5 was allowed and predicting no change gives 0.70. A change of insulator was 0.69 eV off for electrons, against 0.64, and 0.87 for holes, against 0.92. Without silica, both were about twice as far off as predicting no change. Against internal photoemission, the conduction edges of insulators other than silica lay 0.5 eV too low on silicon, on average, and 0.5 eV too high on germanium. Barriers for holes were 0.7 eV too high on average, and Al₂O₃'s and HfO₂'s on silicon 0.9 to 2.3 eV too high. Nine of the alloy channels weren't compared, SiGe among them. The channel's gap, which the barrier for electrons subtracts, is unchecked, as are the density, the permittivity and the bonds.", "properties": {}}, "caveats": ["The potential feels no long-range field, and it sets where the ions near the interface end up, and so the interface's dipole. Melting eight pairs again in r²SCAN moved their mean barriers by up to 0.7 eV, and the standard errors leave that out.", "A stack has a gap if r²SCAN gives it over 0.3 eV at its one k-point. The others are averaged in, and the mean is unsound if they are the majority.", "By our own rule, a cell is partly crystallised if its cations' strongest Bragg peak is over half a perfect crystal's. Glassy ones have 0.15 to 0.4 of it, and some lie between.", "The hybrid's gaps of these glasses can miss those of real films by about 2 eV either way. Silica's is 9.9 eV against a measured 8.9 (Afanas'ev and Stesmans, 2000)."], "against_photoemission": "This very pair wasn't compared. In the check's Y₂O₃ on Si, the insulator's conduction edge over the channel's valence edge is 0.13 eV below the median of 2 series of measurements (whose values span 0.4 eV), and the barrier for holes is 0.14 eV below the median of 2 series of measurements (whose values span 0.8 eV). This design may miss by another amount.", "this_stack": {"electron_barrier_ev": 1.34, "hole_barrier_ev": 3.225, "r2scan_gap_at_one_k_point_ev": 1.218}, "mean_of_all_stacks": {"electron_barrier_ev": 1.651, "hole_barrier_ev": 2.909, "percent_with_a_gap": 100.0}, "partly_crystallised": false, "strongest_bragg_peak_of_the_cations": 0.287, "mean_atom_of_the_channel_faces": {"bonds_to_insulator_anions": 2.062, "bonds_to_insulator_cations": 0.062, "bonds_along_the_face": 0.0, "share_with_under_four_bonds": 0.0}, "largest_force_left_ev_angstrom": 0.039, "quench_ps": 13.8, "structure_from_learned_potential": {"lattice_angstrom": [[10.88, 0.0, 0.0], [0.0, 10.88, 0.0], [0.0, 0.0, 31.19]], "sites_fractional": [["Si", 0.0286, 0.0166, 0.4405], ["Si", 0.2314, 0.2331, 0.4406], ["Si", 0.0233, 0.5291, 0.4364], ["Si", 0.2392, 0.7281, 0.4336], ["Si", 0.5405, 0.0127, 0.4394], ["Si", 0.7302, 0.2377, 0.4394], ["Si", 0.5175, 0.5197, 0.4379], ["Si", 0.7367, 0.7288, 0.4348], ["Si", 0.1288, 0.377, 0.3949], ["Si", 0.3805, 0.1214, 0.3992], ["Si", 0.1305, 0.8779, 0.3931], ["Si", 0.3796, 0.6211, 0.3914], ["Si", 0.623, 0.3741, 0.3943], ["Si", 0.8785, 0.1257, 0.3979], ["Si", 0.633, 0.8745, 0.3918], ["Si", 0.8773, 0.6235, 0.3914], ["Si", 0.9993, 0.2521, 0.3512], ["Si", 0.2565, 0.0026, 0.3504], ["Si", 0.0014, 0.7539, 0.3492], ["Si", 0.251, 0.4977, 0.3489], ["Si", 0.4966, 0.2487, 0.3511], ["Si", 0.7569, 0.0036, 0.3499], ["Si", 0.501, 0.753, 0.3489], ["Si", 0.7498, 0.4973, 0.3493], ["Si", 0.125, 0.125, 0.3052], ["Si", 0.375, 0.375, 0.3052], ["Si", 0.125, 0.625, 0.3052], ["Si", 0.375, 0.875, 0.3052], ["Si", 0.625, 0.125, 0.3052], ["Si", 0.875, 0.375, 0.3052], ["Si", 0.625, 0.625, 0.3052], ["Si", 0.875, 0.875, 0.3052], ["Si", 0.0, 0.0, 0.2616], ["Si", 0.25, 0.25, 0.2616], ["Si", 0.0, 0.5, 0.2616], ["Si", 0.25, 0.75, 0.2616], ["Si", 0.5, 0.0, 0.2616], ["Si", 0.75, 0.25, 0.2616], ["Si", 0.5, 0.5, 0.2616], ["Si", 0.75, 0.75, 0.2616], ["Si", 0.125, 0.375, 0.218], ["Si", 0.375, 0.125, 0.218], ["Si", 0.125, 0.875, 0.218], ["Si", 0.375, 0.625, 0.218], ["Si", 0.625, 0.375, 0.218], ["Si", 0.875, 0.125, 0.218], ["Si", 0.625, 0.875, 0.218], ["Si", 0.875, 0.625, 0.218], ["Si", 0.0, 0.25, 0.1744], ["Si", 0.25, 0.0, 0.1744], ["Si", 0.0, 0.75, 0.1744], ["Si", 0.25, 0.5, 0.1744], ["Si", 0.5, 0.25, 0.1744], ["Si", 0.75, 0.0, 0.1744], ["Si", 0.5, 0.75, 0.1744], ["Si", 0.75, 0.5, 0.1744], ["Si", 0.125, 0.125, 0.1308], ["Si", 0.375, 0.375, 0.1308], ["Si", 0.125, 0.625, 0.1308], ["Si", 0.375, 0.875, 0.1308], ["Si", 0.625, 0.125, 0.1308], ["Si", 0.875, 0.375, 0.1308], ["Si", 0.625, 0.625, 0.1308], ["Si", 0.875, 0.875, 0.1308], ["Si", 0.0021, 0.0004, 0.0866], ["Si", 0.2469, 0.2524, 0.085], ["Si", 0.9966, 0.5063, 0.0869], ["Si", 0.2464, 0.7544, 0.0858], ["Si", 0.4966, 0.001, 0.0859], ["Si", 0.7483, 0.2514, 0.0902], ["Si", 0.4959, 0.5046, 0.087], ["Si", 0.7458, 0.7539, 0.0849], ["Si", 0.1218, 0.3844, 0.0424], ["Si", 0.3684, 0.1225, 0.0408], ["Si", 0.116, 0.8723, 0.0409], ["Si", 0.3732, 0.6281, 0.0412], ["Si", 0.6211, 0.3721, 0.0477], ["Si", 0.8755, 0.1348, 0.0467], ["Si", 0.6176, 0.8768, 0.0394], ["Si", 0.8729, 0.6313, 0.0413], ["Si", 0.9742, 0.2822, 0.0012], ["Si", 0.259, 0.9809, 0.9958], ["Si", 0.0033, 0.7133, 0.9851], ["Si", 0.2255, 0.5257, 0.9972], ["Si", 0.5158, 0.2348, 0.0022], ["Si", 0.7324, 0.0309, 0.0043], ["Si", 0.4685, 0.7736, 0.9942], ["Si", 0.7593, 0.4777, 0.0045], ["Y", 0.1092, 0.8081, 0.5167], ["O", 0.6592, 0.664, 0.5476], ["Y", 0.8284, 0.9646, 0.8401], ["O", 0.603, 0.5604, 0.8804], ["O", 0.6382, 0.4067, 0.5561], ["O", 0.6338, 0.1257, 0.4536], ["Y", 0.4048, 0.0823, 0.6107], ["Y", 0.9778, 0.6757, 0.8092], ["O", 0.336, 0.2076, 0.7721], ["O", 0.1498, 0.279, 0.8652], ["O", 0.7406, 0.3403, 0.881], ["O", 0.6502, 0.6801, 0.7258], ["O", 0.967, 0.739, 0.5564], ["O", 0.9732, 0.1861, 0.5455], ["O", 0.1249, 0.7669, 0.7692], ["Y", 0.59, 0.7665, 0.8801], ["O", 0.2439, 0.5414, 0.8103], ["O", 0.2944, 0.772, 0.4801], ["Y", 0.4056, 0.347, 0.5378], ["O", 0.8647, 0.3797, 0.986], ["O", 0.2157, 0.0325, 0.9474], ["Y", 0.3252, 0.2201, 0.8999], ["O", 0.8912, 0.4146, 0.5639], ["O", 0.835, 0.7342, 0.8697], ["O", 0.5042, 0.7115, 0.9482], ["O", 0.3915, 0.8165, 0.8557], ["O", 0.5187, 0.4494, 0.7817], ["Y", 0.7682, 0.0132, 0.6403], ["Y", 0.7783, 0.1718, 0.7496], ["Y", 0.9954, 0.9233, 0.7366], ["O", 0.1644, 0.8952, 0.5759], ["Ga", 0.4797, 0.7156, 0.7093], ["O", 0.7992, 0.0059, 0.9588], ["O", 0.9685, 0.4889, 0.8575], ["Y", 0.681, 0.1531, 0.9128], ["Y", 0.3401, 0.786, 0.614], ["O", 0.2636, 0.2958, 0.4861], ["O", 0.1252, 0.1293, 0.4511], ["Y", 0.0233, 0.8031, 0.6219], ["O", 0.9682, 0.4802, 0.4814], ["O", 0.6178, 0.8281, 0.8178], ["O", 0.0028, 0.9447, 0.4847], ["Y", 0.0697, 0.358, 0.5287], ["Y", 0.3081, 0.7244, 0.7926], ["O", 0.8001, 0.996, 0.713], ["O", 0.2917, 0.0533, 0.856], ["O", 0.9368, 0.5628, 0.7514], ["O", 0.9737, 0.9996, 0.6355], ["O", 0.9398, 0.1124, 0.7988], ["O", 0.7945, 0.7677, 0.4796], ["O", 0.0299, 0.2239, 0.9584], ["Y", 0.6743, 0.8688, 0.7557], ["O", 0.3143, 0.2036, 0.6717], ["O", 0.4536, 0.3867, 0.6151], ["O", 0.8642, 0.1238, 0.8857], ["O", 0.771, 0.2203, 0.6226], ["Y", 0.8041, 0.6699, 0.6732], ["O", 0.6391, 0.9733, 0.8843], ["Ga", 0.5593, 0.0125, 0.5378], ["O", 0.934, 0.6379, 0.9441], ["Y", 0.2309, 0.8864, 0.8911], ["Y", 0.255, 0.3713, 0.6269], ["O", 0.0975, 0.3225, 0.7739], ["O", 0.5239, 0.172, 0.551], ["O", 0.4725, 0.2929, 0.9562], ["O", 0.8076, 0.3578, 0.7876], ["O", 0.2691, 0.1989, 0.5806], ["Y", 0.9201, 0.286, 0.8467], ["O", 0.6821, 0.5143, 0.9617], ["Y", 0.0904, 0.0996, 0.5902], ["O", 0.6249, 0.6279, 0.4507], ["O", 0.1858, 0.7017, 0.6458], ["O", 0.6258, 0.135, 0.9862], ["O", 0.463, 0.4985, 0.4857], ["O", 0.0244, 0.9278, 0.8759], ["O", 0.3628, 0.8766, 0.9797], ["O", 0.668, 0.0568, 0.793], ["O", 0.4082, 0.6411, 0.5681], ["O", 0.8728, 0.8391, 0.7852], ["O", 0.494, 0.6981, 0.6519], ["Y", 0.7888, 0.817, 0.5483], ["O", 0.4605, 0.9081, 0.5692], ["Y", 0.5604, 0.3828, 0.8449], ["Y", 0.5643, 0.5576, 0.6025], ["O", 0.9703, 0.7777, 0.6931], ["Y", 0.3195, 0.4164, 0.7601], ["Y", 0.5015, 0.0135, 0.8329], ["O", 0.5262, 0.9361, 0.485], ["Y", 0.5984, 0.2853, 0.6525], ["O", 0.7666, 0.3089, 0.4832], ["Ga", 0.9814, 0.7622, 0.9002], ["Y", 0.4805, 0.5025, 0.9378], ["Y", 0.1201, 0.2366, 0.7018], ["Y", 0.7642, 0.2249, 0.551], ["O", 0.5132, 0.1904, 0.87], ["O", 0.356, 0.6241, 0.7345], ["O", 0.1215, 0.6408, 0.4513], ["O", 0.7227, 0.0104, 0.5586], ["Y", 0.1785, 0.4873, 0.8729], ["O", 0.7935, 0.8084, 0.6232], ["O", 0.3287, 0.9489, 0.6554], ["Y", 0.6746, 0.4678, 0.7409], ["O", 0.9624, 0.5625, 0.6548], ["O", 0.2, 0.4289, 0.6998], ["O", 0.1348, 0.6422, 0.9888], ["Y", 0.1688, 0.1491, 0.8047], ["Ga", 0.9545, 0.397, 0.7561], ["Y", 0.8034, 0.531, 0.9016], ["O", 0.124, 0.7028, 0.8714], ["O", 0.6357, 0.2863, 0.7199], ["Y", 0.7717, 0.5048, 0.5175], ["O", 0.2232, 0.4338, 0.5618], ["O", 0.0715, 0.2732, 0.6341], ["Y", 0.4778, 0.7194, 0.5132], ["O", 0.0265, 0.8377, 0.9537], ["O", 0.2722, 0.4838, 0.9497], ["O", 0.4581, 0.8672, 0.7421], ["O", 0.7026, 0.4836, 0.6608], ["O", 0.1567, 0.0545, 0.7366], ["Y", 0.3603, 0.0488, 0.7131], ["Y", 0.1128, 0.6215, 0.7017], ["Y", 0.988, 0.0421, 0.9355], ["O", 0.919, 0.2993, 0.7084], ["O", 0.3864, 0.41, 0.8806], ["O", 0.5682, 0.0869, 0.6542], ["Y", 0.8992, 0.3827, 0.6355]]}, "structure_after_r2scan": {"lattice_angstrom": [[10.88, 0.0, 0.0], [0.0, 10.88, 0.0], [0.0, 0.0, 31.19]], "sites_fractional": [["Si", 0.0305, 0.014, 0.4396], ["Si", 0.2304, 0.2326, 0.4393], ["Si", 0.0224, 0.5264, 0.436], ["Si", 0.2396, 0.7251, 0.4331], ["Si", 0.5389, 0.0118, 0.4377], ["Si", 0.7308, 0.2344, 0.4384], ["Si", 0.5183, 0.5171, 0.4373], ["Si", 0.7342, 0.7289, 0.4344], ["Si", 0.128, 0.3759, 0.3943], ["Si", 0.3799, 0.1213, 0.3986], ["Si", 0.1319, 0.8759, 0.3927], ["Si", 0.3797, 0.6186, 0.3912], ["Si", 0.6248, 0.3728, 0.3939], ["Si", 0.879, 0.1226, 0.3977], ["Si", 0.632, 0.8734, 0.3909], ["Si", 0.8763, 0.6228, 0.3919], ["Si", 0.9987, 0.2504, 0.3508], ["Si", 0.256, 0.0022, 0.35], ["Si", 0.0011, 0.7528, 0.3492], ["Si", 0.2501, 0.497, 0.3484], ["Si", 0.4971, 0.2483, 0.3506], ["Si", 0.7564, 0.0031, 0.3494], ["Si", 0.5001, 0.7516, 0.3485], ["Si", 0.7499, 0.4973, 0.349], ["Si", 0.125, 0.125, 0.3052], ["Si", 0.375, 0.375, 0.3052], ["Si", 0.125, 0.625, 0.3052], ["Si", 0.375, 0.875, 0.3052], ["Si", 0.625, 0.125, 0.3052], ["Si", 0.875, 0.375, 0.3052], ["Si", 0.625, 0.625, 0.3052], ["Si", 0.875, 0.875, 0.3052], ["Si", 0.0, 0.0, 0.2616], ["Si", 0.25, 0.25, 0.2616], ["Si", 0.0, 0.5, 0.2616], ["Si", 0.25, 0.75, 0.2616], ["Si", 0.5, 0.0, 0.2616], ["Si", 0.75, 0.25, 0.2616], ["Si", 0.5, 0.5, 0.2616], ["Si", 0.75, 0.75, 0.2616], ["Si", 0.125, 0.375, 0.218], ["Si", 0.375, 0.125, 0.218], ["Si", 0.125, 0.875, 0.218], ["Si", 0.375, 0.625, 0.218], ["Si", 0.625, 0.375, 0.218], ["Si", 0.875, 0.125, 0.218], ["Si", 0.625, 0.875, 0.218], ["Si", 0.875, 0.625, 0.218], ["Si", 0.0, 0.25, 0.1744], ["Si", 0.25, 0.0, 0.1744], ["Si", 0.0, 0.75, 0.1744], ["Si", 0.25, 0.5, 0.1744], ["Si", 0.5, 0.25, 0.1744], ["Si", 0.75, 0.0, 0.1744], ["Si", 0.5, 0.75, 0.1744], ["Si", 0.75, 0.5, 0.1744], ["Si", 0.125, 0.125, 0.1308], ["Si", 0.375, 0.375, 0.1308], ["Si", 0.125, 0.625, 0.1308], ["Si", 0.375, 0.875, 0.1308], ["Si", 0.625, 0.125, 0.1308], ["Si", 0.875, 0.375, 0.1308], ["Si", 0.625, 0.625, 0.1308], ["Si", 0.875, 0.875, 0.1308], ["Si", 0.0032, 0.9989, 0.0865], ["Si", 0.2475, 0.2512, 0.0849], ["Si", 0.9972, 0.5048, 0.0867], ["Si", 0.2465, 0.7538, 0.0856], ["Si", 0.4975, 0.9992, 0.0857], ["Si", 0.7489, 0.2501, 0.0902], ["Si", 0.4969, 0.503, 0.087], ["Si", 0.7467, 0.752, 0.0848], ["Si", 0.1215, 0.3814, 0.0419], ["Si", 0.3673, 0.1188, 0.0404], ["Si", 0.1127, 0.8679, 0.0397], ["Si", 0.373, 0.625, 0.0412], ["Si", 0.6189, 0.3678, 0.0476], ["Si", 0.8759, 0.1321, 0.0468], ["Si", 0.6178, 0.8735, 0.0388], ["Si", 0.8702, 0.626, 0.0409], ["Si", 0.9734, 0.2784, 0.0008], ["Si", 0.2596, 0.9754, 0.9955], ["Si", 0.0035, 0.7121, 0.9873], ["Si", 0.225, 0.524, 0.9968], ["Si", 0.5152, 0.2297, 0.0023], ["Si", 0.7329, 0.0285, 0.0044], ["Si", 0.4679, 0.7684, 0.9939], ["Si", 0.758, 0.4715, 0.005], ["Y", 0.1101, 0.8029, 0.5157], ["O", 0.6616, 0.6546, 0.5471], ["Y", 0.8353, 0.9553, 0.84], ["O", 0.6047, 0.5491, 0.8806], ["O", 0.6435, 0.397, 0.5575], ["O", 0.6329, 0.1237, 0.4526], ["Y", 0.404, 0.0734, 0.6088], ["Y", 0.9809, 0.6627, 0.8101], ["O", 0.3325, 0.2011, 0.7696], ["O", 0.151, 0.2681, 0.865], ["O", 0.7433, 0.3296, 0.8807], ["O", 0.6518, 0.6677, 0.7252], ["O", 0.9675, 0.7324, 0.5553], ["O", 0.9741, 0.1795, 0.5447], ["O", 0.1266, 0.7556, 0.7701], ["Y", 0.5939, 0.7547, 0.8801], ["O", 0.2436, 0.5317, 0.8113], ["O", 0.2954, 0.7665, 0.48], ["Y", 0.4029, 0.3412, 0.5371], ["O", 0.8632, 0.375, 0.9849], ["O", 0.2172, 0.0268, 0.9467], ["Y", 0.326, 0.2085, 0.9], ["O", 0.8937, 0.4059, 0.5639], ["O", 0.8356, 0.7228, 0.8695], ["O", 0.505, 0.7055, 0.9478], ["O", 0.3903, 0.8059, 0.8567], ["O", 0.5198, 0.4344, 0.7817], ["Y", 0.7672, 0.0024, 0.6396], ["Y", 0.7805, 0.159, 0.749], ["Y", 0.9981, 0.9109, 0.738], ["O", 0.1668, 0.8866, 0.5754], ["Ga", 0.4811, 0.7064, 0.7089], ["O", 0.8, 0.0044, 0.9586], ["O", 0.9703, 0.478, 0.858], ["Y", 0.6843, 0.1424, 0.9124], ["Y", 0.341, 0.7753, 0.6128], ["O", 0.2618, 0.2937, 0.4853], ["O", 0.1242, 0.1292, 0.45], ["Y", 0.0243, 0.7934, 0.6208], ["O", 0.9691, 0.4768, 0.4814], ["O", 0.6068, 0.8129, 0.8165], ["O", 0.0079, 0.9424, 0.4843], ["Y", 0.0711, 0.351, 0.5275], ["Y", 0.3097, 0.7121, 0.7944], ["O", 0.8017, 0.9841, 0.7123], ["O", 0.2935, 0.0426, 0.855], ["O", 0.9398, 0.5528, 0.7512], ["O", 0.969, 0.9884, 0.631], ["O", 0.9433, 0.0983, 0.7973], ["O", 0.7887, 0.7719, 0.4794], ["O", 0.0288, 0.2198, 0.9577], ["Y", 0.6766, 0.8566, 0.756], ["O", 0.3139, 0.1928, 0.6695], ["O", 0.4534, 0.38, 0.6145], ["O", 0.8674, 0.1151, 0.8844], ["O", 0.7731, 0.2095, 0.6222], ["Y", 0.8077, 0.6586, 0.6737], ["O", 0.6444, 0.9608, 0.8832], ["Ga", 0.5595, 0.0067, 0.5361], ["O", 0.9344, 0.631, 0.945], ["Y", 0.2305, 0.8768, 0.8917], ["Y", 0.2556, 0.3618, 0.6266], ["O", 0.0966, 0.3127, 0.7743], ["O", 0.5222, 0.1646, 0.5508], ["O", 0.4702, 0.2863, 0.956], ["O", 0.8097, 0.3461, 0.7867], ["O", 0.2687, 0.1913, 0.579], ["Y", 0.9236, 0.2774, 0.8461], ["O", 0.681, 0.5089, 0.9619], ["Y", 0.0907, 0.0912, 0.5889], ["O", 0.6224, 0.6282, 0.4503], ["O", 0.1871, 0.6915, 0.645], ["O", 0.6262, 0.1314, 0.9857], ["O", 0.467, 0.4905, 0.4853], ["O", 0.0251, 0.9178, 0.8752], ["O", 0.3609, 0.8695, 0.9785], ["O", 0.6722, 0.0428, 0.7931], ["O", 0.4113, 0.6327, 0.5669], ["O", 0.8727, 0.8248, 0.7854], ["O", 0.4917, 0.6861, 0.6516], ["Y", 0.7886, 0.8094, 0.5485], ["O", 0.4634, 0.8971, 0.567], ["Y", 0.5618, 0.3718, 0.8455], ["Y", 0.5667, 0.5497, 0.6015], ["O", 0.9745, 0.7692, 0.6925], ["Y", 0.3191, 0.4077, 0.7608], ["Y", 0.5049, 0.9995, 0.8332], ["O", 0.5222, 0.9347, 0.4831], ["Y", 0.6005, 0.2764, 0.6504], ["O", 0.7675, 0.3029, 0.4829], ["Ga", 0.9807, 0.7512, 0.9015], ["Y", 0.4805, 0.4949, 0.9381], ["Y", 0.1245, 0.2264, 0.7019], ["Y", 0.7671, 0.217, 0.5505], ["O", 0.5155, 0.1783, 0.87], ["O", 0.3594, 0.6153, 0.7359], ["O", 0.1212, 0.638, 0.4504], ["O", 0.7217, 0.0029, 0.5579], ["Y", 0.1799, 0.4776, 0.8747], ["O", 0.793, 0.796, 0.6234], ["O", 0.3293, 0.9398, 0.6534], ["Y", 0.6748, 0.455, 0.7407], ["O", 0.9655, 0.5511, 0.6553], ["O", 0.2028, 0.4194, 0.6998], ["O", 0.1362, 0.6401, 0.9872], ["Y", 0.1711, 0.1384, 0.804], ["Ga", 0.9553, 0.3868, 0.755], ["Y", 0.8056, 0.5202, 0.9034], ["O", 0.1236, 0.692, 0.8722], ["O", 0.6399, 0.2747, 0.7182], ["Y", 0.773, 0.4956, 0.5176], ["O", 0.2232, 0.4261, 0.5618], ["O", 0.0735, 0.2612, 0.6342], ["Y", 0.4797, 0.7164, 0.5126], ["O", 0.0222, 0.8338, 0.9533], ["O", 0.2716, 0.4818, 0.9489], ["O", 0.4652, 0.8614, 0.7383], ["O", 0.7056, 0.4735, 0.6601], ["O", 0.1589, 0.0424, 0.7358], ["Y", 0.3646, 0.0387, 0.7108], ["Y", 0.1147, 0.6129, 0.7014], ["Y", 0.9895, 0.0367, 0.9354], ["O", 0.9219, 0.2878, 0.7079], ["O", 0.3865, 0.3986, 0.8803], ["O", 0.5658, 0.0789, 0.6529], ["Y", 0.9019, 0.3716, 0.6351]]}, "definitions": "The barrier for holes is the channel's valence edge less the insulator's, and that for electrons is the insulator's conduction edge less the channel's. By our own rule, the glass's valence edge passes over one filled level for every 20 anions, which in oxides usually puts it 0.2 to 0.7 eV under the highest, and with nitrogen can put it further. Its conduction edge passes over up to as many empty levels that are spread over fewer than ten atoms.", "run_times": ["r²SCAN and HSE06 on the channel's crystal in our DFT code (8 atoms): 26 s on 16 vCPUs (Intel Xeon).", "melt, quench and vibrations of the glass with PET-MAD, 6 runs (100 atoms): 735 to 2,559 s each on 4 vCPUs (AMD EPYC, Intel Xeon).", "r²SCAN relaxation of the glass in our DFT code, 6 runs (100 atoms): 115 to 402 s each on 16 vCPUs (AMD EPYC, Intel Xeon).", "levels of the glass in our DFT code, once with HSE06 and twice with dielectric-dependent PBE0, 6 runs (100 atoms): 218 to 368 s each on 16 vCPUs (AMD EPYC).", "melt and quench of the insulator on the channel with PET-MAD, 10 runs (214 atoms): 876 to 2,015 s each on 16 vCPUs (AMD EPYC).", "r²SCAN relaxation of the stack in our DFT code, 10 runs (214 atoms): 129 to 292 s each on 16 vCPUs (AMD EPYC, Intel Xeon)."]}